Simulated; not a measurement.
{"formula": "AcAlRuO6", "space_group": "P-31c", "property": "altermagnetism and spin splitting", "method": {"name": "r²SCAN", "program": "dft", "known_error": "Its classing of a given order agreed with a second analysis for all 137 antiferromagnets in our tests, so it is as sure as the calculated order and structure."}, "notes": ["These values belong to the calculated collinear order, which may well not be the real one, and another order would have others.", "The values leave out spin–orbit coupling.", "The remaining notes are on the crystal's structure and ground state.", "The magnetic orders were compared without spin–orbit coupling, which is strong on Ru, and can change which is lowest.", "r²SCAN can choose the wrong magnetic order, or give one to a crystal that really has none."], "caution": "The crystal's structure or ground state is in some doubt; see the notes after the results.", "values": {"is_altermagnet": false, "largest_spin_moment_within_a_sphere_μB": 1.01}, "structure": {"cell": {"a": 5.065, "c": 10.689}, "sites": [["Al", "2c", "1/3", "2/3", 0.25], ["Ac", "2b", 0, 0, 0], ["Ru", "2d", "2/3", "1/3", 0.25], ["O", "12i", 0.0022, 0.3889, 0.1493]], "relaxed_in": "r²SCAN", "starting_structure": "a calculated one from the Alexandria database"}, "ground_state": {"method": "r²SCAN", "program": "dft", "energy_above_hull_meV_per_atom": 26, "magnetic_order": "antiferromagnetic"}, "notes_on_the_results": {"notes": ["In the calculated order, spins are opposed in 2/3 of the Ru–Ru pairs at 5.06 Å and in 1/3 at 6.09 Å. The real crystal's pattern can be another.", "It isn't an altermagnet, since a translation takes one spin's atoms to the other's, which makes the two spins' bands the same at every k-point. None of the orders that were searched is one.", "The remaining notes are on the crystal's structure and ground state.", "In its magnetic order, a distortion strains the crystal by up to 2.2% and shifts atoms by up to 0.07 Å, which is averaged out in the structure that is given.", "The ground state's band edges weren't searched for again with spin–orbit coupling, so its gap with that may be too wide.", "Without a U, the gap in r²SCAN of a compound with moments on an open d shell can be several times too narrow."]}}